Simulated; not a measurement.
{"formula": "CsRbSn2Cl6", "space_group": "C2/c", "property": "orbital make-up of the electronic states", "method": {"name": "r²SCAN+rVV10, with Löwdin's projections of the states", "program": "our DFT code", "known_error": "In our tests on 61 crystals, our DFT code and VASP agreed within 0.05 eV on a centre and 1 point on a share nine times in ten, but another choice of orbitals often changes a share by 10 to 60% of itself, and typically moves a centre by 0.1 eV, or by 0.3 for an early metal's d and 0.7 for a metal's p."}, "notes": ["Our DFT code projects the states on free atoms' orbitals, made orthogonal by Löwdin's method, and our own script averages over energy, so counts and shares are approximate.", "A shell's centre is the mean energy of the middle 80% of its filled states, over all its element's atoms, and its marks are the means around their 10% and 90% points. Its count includes its share of the bonds, so a formally empty shell has one too.", "Energies are from the valence-band top, and states are counted down to −17 eV. A shell may have gaps between its marks, so its centre is a mean and needn't be a level. Weight in a distant band can pull a mark far out, and the centre too.", "The shares of the highest filled and the lowest empty state are means over any states that are degenerate with them. Those within 0.3 eV can differ, since a flatter band nearby can outweigh that state.", "The rest of the states lies in shells that aren't named, such as most elements' outer s, or in no orbital, as between the atoms. Most metals' empty p shells aren't projected on, so their neighbours' counts and shares take in part of that weight.", "The empty d shell of Cs isn't projected on, so the other atoms' shares take in part of that weight.", "These states are calculated without spin–orbit coupling, which would split Cs 5p, Rb 4p and Sn 5p.", "The remaining notes are on the crystal's structure and ground state.", "The gap of a halide in r²SCAN+rVV10 is typically 25 to 35% too narrow, by our tests."], "structure": {"cell": {"a": 11.392, "b": 14.927, "c": 10.327, "beta": 120.71}, "sites": [["Cs", "4e", 0, 0.083, 0.25], ["Rb", "4e", 0, 0.7306, 0.25], ["Sn", "8f", 0.1419, 0.3972, 0.1964], ["Cl", "8f", 0.1055, 0.0955, 0.6293], ["Cl", "8f", 0.1608, 0.4582, 0.981], ["Cl", "8f", 0.1646, 0.2366, 0.133]], "relaxed_in": "r²SCAN+rVV10", "starting_structure": "a calculated one from the Alexandria database"}, "values": {"filled_shells": {"Cs 5p": {"electrons_per_atom": 6.0, "centre_eV": -7.2, "lower_mark_eV": -7.2, "upper_mark_eV": -7.0}, "Rb 4p": {"electrons_per_atom": 6.0, "centre_eV": -9.75, "lower_mark_eV": -9.8, "upper_mark_eV": -9.7}, "Sn 5s": {"electrons_per_atom": 1.8, "centre_eV": -4.61, "lower_mark_eV": -8.9, "upper_mark_eV": -0.3}, "Sn 5p": {"electrons_per_atom": 1.5, "centre_eV": null, "lower_mark_eV": null, "upper_mark_eV": -0.7}, "Cl 3p": {"electrons_per_atom": 5.5, "centre_eV": -2.4, "lower_mark_eV": -4.0, "upper_mark_eV": -1.5}}, "shares_within_0.3_eV_of_the_valence_band_top_percent": {"Cl 3p": 49, "Sn 5s": 38, "Sn 5p": 12, "the rest": 2}, "shares_within_0.3_eV_of_the_conduction_band_bottom_percent": {"Sn 5p": 68, "Cl 3p": 15, "Sn 5s": 1, "the rest": 15}, "shares_of_the_highest_filled_state_percent": {"Cl 3p": 50, "Sn 5s": 39, "Sn 5p": 10, "the rest": 1}, "shares_of_the_lowest_empty_state_percent": {"Sn 5p": 68, "Cl 3p": 14, "Sn 5s": 1, "the rest": 17}}, "ground_state": {"method": "r²SCAN+rVV10", "program": "our DFT code", "energy_above_hull_meV_per_atom": 63, "magnetic_order": "none"}, "notes_on_the_results": {"notes": ["Part of Sn 5p lies far down, among the s bands, which pull its lower mark down to −14.7 eV, and can pull its centre too, which comes out at −4.21 eV, so neither is given as a value.", "The highest energy at which Cs 5p holds most of the states is −7.14 eV, and the next band begins 0.45 eV above that. The highest energy at which Rb 4p holds most of the states is −9.69 eV, and the next band begins 2.45 eV above that."]}, "run_times": {"this_property": ["Our DFT code, r²SCAN+rVV10 single point with density of states (20 atoms, 3×3×3 k-mesh, 7×7×7 k-mesh for the density of states): 2.0 min on 16 vCPUs (Intel Xeon)."]}}